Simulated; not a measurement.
{"material": "amorphous Ta₀.₇Ho₀.₃O₂.₂ on GaN", "family": "amorphous insulators on GaN and silicon carbide", "design": {"channel": "GaN", "host": "Ta", "guest": "Ho", "share": 0.3, "nitrogen": 0}, "what": "one periodic stack of amorphous Ta₀.₇Ho₀.₃O₂.₂ and GaN(0001), with two interfaces", "formula": "Ga120Ho9Ta21H18N120O75", "method": "Quenched from the melt with the learned potential PET-MAD, and partly relaxed in r²SCAN (our DFT code) with the channel's inner planes held. The barriers use this stack's line-up, HSE06 edges for the channel, and dielectric-dependent PBE0 edges for the vibrating glass. The channel is two mirrored halves, whose backs are capped with hydrogen and face each other across a gap.", "check_against_measurements": {"summary": "Barriers for holes were compared with 18 photoemission values from three groups, mostly of simple oxides on GaN. A change of insulator within one group's values was 0.63 eV off, against 1.03 eV for predicting no change, but among the metal oxides alone it was hardly better than predicting no change. Barriers for electrons failed the same check (1.6 eV off, no better than no change), and oxynitrides, the interface's own dipole and the other properties are unchecked.", "properties": {"barrier for holes": {"bar": "missed, with an error in a change of 0.63 eV, where 0.5 was allowed and predicting no change gives 1.03", "least_change_taken_as_resolved": "0.65 eV"}}, "failed": {"barrier for electrons": "an error in a change of 1.63 eV, against a bar of 0.50 and 1.60 for predicting no change"}}, "known_limit": "Against 12 measured cases on GaN and SiC, ten of this method's conduction edges were within about 0.8 eV, as often high as low. MgO's was about 3 eV too low, and that of an oxide of Al and Ti 1.5 eV too high. So a change in the barrier for electrons between insulators was no better than predicting none. Where our DFT code holds a lanthanide's 4f shell in the core, it uses pslibrary's PAW files with an added f projector. That projector was set by agreement with VASP, so a repeat in VASP isn't wholly independent.", "caveats": ["The learned potential treated Ho as Y. DFT has Ho with its 4f shell in the core, so the edges leave out any 4f levels.", "By our own rule, a cell is partly crystallised if its cations' strongest Bragg peak is over half a perfect crystal's. Glassy ones have 0.15 to 0.4 of it, and some lie between.", "The hybrid's gaps of these glasses can miss those of real films by about 2 eV either way. Silica's is 9.9 eV against a measured 8.9 (Afanas'ev and Stesmans, 2000), and MgO's barriers on GaN are 2.3 eV for holes and 0.1 for electrons, against a measured 1.2 and 2.8 (Supardan and colleagues, 2019)."], "against_photoemission": "This very pair wasn't compared. In the check's Ta₂O₅ on GaN, the insulator's conduction edge over the channel's valence edge is 0.78 eV above one group's measured value, and the barrier for holes is 0.44 eV above one group's measured value. This design may miss by another amount.", "quench_ps": 13.8, "partly_crystallised": false, "strongest_bragg_peak_of_the_cations": 0.388, "barriers_ev": {"electrons": 1.236, "holes": 1.377}, "r2scan_gap_at_one_k_point_ev": 2.353, "largest_force_left_ev_angstrom": 0.106, "structure_from_learned_potential": {"lattice_angstrom": [[9.567, 5.524, 0.0], [-9.567, 5.524, 0.0], [0.0, 0.0, 46.443]], "sites_fractional": [["Ga", 0.0016, 0.5022, 0.5993], ["Ga", 0.1654, 0.8373, 0.6024], ["Ga", 0.9977, 0.0024, 0.6038], ["Ga", 0.1665, 0.3346, 0.6041], ["Ga", 0.3317, 0.6683, 0.602], ["Ga", 0.3344, 0.1705, 0.6042], ["Ga", 0.498, 0.5023, 0.6047], ["Ga", 0.6691, 0.8365, 0.6052], ["Ga", 0.4993, 0.0047, 0.6049], ["Ga", 0.6651, 0.3355, 0.6044], ["Ga", 0.8336, 0.6707, 0.6051], ["Ga", 0.8361, 0.1707, 0.6041], ["N", 0.168, 0.6722, 0.5883], ["N", 0.3328, 0.0034, 0.5902], ["N", 0.1664, 0.1672, 0.5904], ["N", 0.3315, 0.5009, 0.59], ["N", 0.5016, 0.8378, 0.5914], ["N", 0.501, 0.3378, 0.5902], ["N", 0.6651, 0.6675, 0.5909], ["N", 0.8313, 0.0027, 0.59], ["N", 0.6685, 0.1697, 0.5908], ["N", 0.8315, 0.5031, 0.5906], ["N", 0.9984, 0.8366, 0.5901], ["N", 0.0019, 0.334, 0.589], ["Ga", 0.1675, 0.668, 0.547], ["Ga", 0.3336, 0.0008, 0.5482], ["Ga", 0.1667, 0.1664, 0.5484], ["Ga", 0.3331, 0.4995, 0.5481], ["Ga", 0.5011, 0.8347, 0.5488], ["Ga", 0.5002, 0.3341, 0.5484], ["Ga", 0.6663, 0.6666, 0.5488], ["Ga", 0.8328, 0.0002, 0.5483], ["Ga", 0.6672, 0.1671, 0.5486], ["Ga", 0.8319, 0.5005, 0.5482], ["Ga", 0.9994, 0.8337, 0.5482], ["Ga", 0.0004, 0.3323, 0.5475], ["N", 0.0, 0.5, 0.5344], ["N", 0.1667, 0.8333, 0.5344], ["N", 0.0, 0.0, 0.5344], ["N", 0.1667, 0.3333, 0.5344], ["N", 0.3333, 0.6667, 0.5344], ["N", 0.3333, 0.1667, 0.5344], ["N", 0.5, 0.5, 0.5344], ["N", 0.6667, 0.8333, 0.5344], ["N", 0.5, 0.0, 0.5344], ["N", 0.6667, 0.3333, 0.5344], ["N", 0.8333, 0.6667, 0.5344], ["N", 0.8333, 0.1667, 0.5344], ["Ga", 0.0, 0.5, 0.4923], ["Ga", 0.1667, 0.8333, 0.4923], ["Ga", 0.0, 0.0, 0.4923], ["Ga", 0.1667, 0.3333, 0.4923], ["Ga", 0.3333, 0.6667, 0.4923], ["Ga", 0.3333, 0.1667, 0.4923], ["Ga", 0.5, 0.5, 0.4923], ["Ga", 0.6667, 0.8333, 0.4923], ["Ga", 0.5, 0.0, 0.4923], ["Ga", 0.6667, 0.3333, 0.4923], ["Ga", 0.8333, 0.6667, 0.4923], ["Ga", 0.8333, 0.1667, 0.4923], ["N", 0.1667, 0.6667, 0.4785], ["N", 0.3333, 1.0, 0.4785], ["N", 0.1667, 0.1667, 0.4785], ["N", 0.3333, 0.5, 0.4785], ["N", 0.5, 0.8333, 0.4785], ["N", 0.5, 0.3333, 0.4785], ["N", 0.6667, 0.6667, 0.4785], ["N", 0.8333, 1.0, 0.4785], ["N", 0.6667, 0.1667, 0.4785], ["N", 0.8333, 0.5, 0.4785], ["N", 0.0, 0.8333, 0.4785], ["N", 1.0, 0.3333, 0.4785], ["Ga", 0.1667, 0.6667, 0.4364], ["Ga", 0.3333, 1.0, 0.4364], ["Ga", 0.1667, 0.1667, 0.4364], ["Ga", 0.3333, 0.5, 0.4364], ["Ga", 0.5, 0.8333, 0.4364], ["Ga", 0.5, 0.3333, 0.4364], ["Ga", 0.6667, 0.6667, 0.4364], ["Ga", 0.8333, 1.0, 0.4364], ["Ga", 0.6667, 0.1667, 0.4364], ["Ga", 0.8333, 0.5, 0.4364], ["Ga", 0.0, 0.8333, 0.4364], ["Ga", 1.0, 0.3333, 0.4364], ["N", 0.0, 0.5, 0.4226], ["N", 0.1667, 0.8333, 0.4226], ["N", 0.0, 0.0, 0.4226], ["N", 0.1667, 0.3333, 0.4226], ["N", 0.3333, 0.6667, 0.4226], ["N", 0.3333, 0.1667, 0.4226], ["N", 0.5, 0.5, 0.4226], ["N", 0.6667, 0.8333, 0.4226], ["N", 0.5, 0.0, 0.4226], ["N", 0.6667, 0.3333, 0.4226], ["N", 0.8333, 0.6667, 0.4226], ["N", 0.8333, 0.1667, 0.4226], ["Ga", 0.0, 0.5, 0.3804], ["Ga", 0.1667, 0.8333, 0.3804], ["Ga", 0.0, 0.0, 0.3804], ["Ga", 0.1667, 0.3333, 0.3804], ["Ga", 0.3333, 0.6667, 0.3804], ["Ga", 0.3333, 0.1667, 0.3804], ["Ga", 0.5, 0.5, 0.3804], ["Ga", 0.6667, 0.8333, 0.3804], ["Ga", 0.5, 0.0, 0.3804], ["Ga", 0.6667, 0.3333, 0.3804], ["Ga", 0.8333, 0.6667, 0.3804], ["Ga", 0.8333, 0.1667, 0.3804], ["N", 0.1667, 0.6667, 0.3667], ["N", 0.3333, 1.0, 0.3667], ["N", 0.1667, 0.1667, 0.3667], ["N", 0.3333, 0.5, 0.3667], ["N", 0.5, 0.8333, 0.3667], ["N", 0.5, 0.3333, 0.3667], ["N", 0.6667, 0.6667, 0.3667], ["N", 0.8333, 1.0, 0.3667], ["N", 0.6667, 0.1667, 0.3667], ["N", 0.8333, 0.5, 0.3667], ["N", 0.0, 0.8333, 0.3667], ["N", 1.0, 0.3333, 0.3667], ["H", 0.3333, 1.0, 0.3447], ["H", 0.1667, 0.1667, 0.3447], ["H", 0.3333, 0.5, 0.3447], ["H", 0.5, 0.8333, 0.3447], ["H", 0.6667, 0.6667, 0.3447], ["H", 0.6667, 0.1667, 0.3447], ["H", 0.8333, 0.5, 0.3447], ["H", 0.0, 0.8333, 0.3447], ["H", 1.0, 0.3333, 0.3447], ["Ga", 0.9991, 0.5006, 0.0009], ["Ga", 0.167, 0.8363, 0.9987], ["Ga", 0.9968, 0.9988, 0.002], ["Ga", 0.166, 0.3361, 0.0006], ["Ga", 0.3342, 0.6712, 0.9989], ["Ga", 0.3334, 0.1684, 0.0004], ["Ga", 0.5011, 0.5023, 0.0005], ["Ga", 0.669, 0.838, 0.0033], ["Ga", 0.5033, 0.0055, 0.9993], ["Ga", 0.6674, 0.3378, 0.001], ["Ga", 0.8294, 0.6683, 0.9994], ["Ga", 0.8326, 0.1701, 0.9975], ["N", 0.1689, 0.6702, 0.0133], ["N", 0.3336, 0.0021, 0.0133], ["N", 0.1668, 0.1687, 0.0139], ["N", 0.3328, 0.5031, 0.0131], ["N", 0.499, 0.8371, 0.0139], ["N", 0.498, 0.3351, 0.0137], ["N", 0.6652, 0.6682, 0.015], ["N", 0.8342, 0.0065, 0.0141], ["N", 0.6689, 0.1704, 0.014], ["N", 0.8333, 0.5031, 0.0144], ["N", 0.0003, 0.8344, 0.0139], ["N", 0.9988, 0.3329, 0.0137], ["Ga", 0.1675, 0.6675, 0.0554], ["Ga", 0.3334, 0.9999, 0.0554], ["Ga", 0.1671, 0.1672, 0.0559], ["Ga", 0.3333, 0.5008, 0.0555], ["Ga", 0.499, 0.8338, 0.0558], ["Ga", 0.4998, 0.3335, 0.0559], ["Ga", 0.667, 0.6664, 0.0564], ["Ga", 0.8338, 0.002, 0.0562], ["Ga", 0.6674, 0.1669, 0.0556], ["Ga", 0.8334, 0.5006, 0.0559], ["Ga", 0.0003, 0.8329, 0.0557], ["Ga", 0.9992, 0.3326, 0.0556], ["N", 0.0, 0.5, 0.0697], ["N", 0.1667, 0.8333, 0.0697], ["N", 0.0, 0.0, 0.0697], ["N", 0.1667, 0.3333, 0.0697], ["N", 0.3333, 0.6667, 0.0697], ["N", 0.3333, 0.1667, 0.0697], ["N", 0.5, 0.5, 0.0697], ["N", 0.6667, 0.8333, 0.0697], ["N", 0.5, 0.0, 0.0697], ["N", 0.6667, 0.3333, 0.0697], ["N", 0.8333, 0.6667, 0.0697], ["N", 0.8333, 0.1667, 0.0697], ["Ga", 0.0, 0.5, 0.1118], ["Ga", 0.1667, 0.8333, 0.1118], ["Ga", 0.0, 0.0, 0.1118], ["Ga", 0.1667, 0.3333, 0.1118], ["Ga", 0.3333, 0.6667, 0.1118], ["Ga", 0.3333, 0.1667, 0.1118], ["Ga", 0.5, 0.5, 0.1118], ["Ga", 0.6667, 0.8333, 0.1118], ["Ga", 0.5, 0.0, 0.1118], ["Ga", 0.6667, 0.3333, 0.1118], ["Ga", 0.8333, 0.6667, 0.1118], ["Ga", 0.8333, 0.1667, 0.1118], ["N", 0.1667, 0.6667, 0.1256], ["N", 0.3333, 1.0, 0.1256], ["N", 0.1667, 0.1667, 0.1256], ["N", 0.3333, 0.5, 0.1256], ["N", 0.5, 0.8333, 0.1256], ["N", 0.5, 0.3333, 0.1256], ["N", 0.6667, 0.6667, 0.1256], ["N", 0.8333, 1.0, 0.1256], ["N", 0.6667, 0.1667, 0.1256], ["N", 0.8333, 0.5, 0.1256], ["N", 0.0, 0.8333, 0.1256], ["N", 1.0, 0.3333, 0.1256], ["Ga", 0.1667, 0.6667, 0.1678], ["Ga", 0.3333, 1.0, 0.1678], ["Ga", 0.1667, 0.1667, 0.1678], ["Ga", 0.3333, 0.5, 0.1678], ["Ga", 0.5, 0.8333, 0.1678], ["Ga", 0.5, 0.3333, 0.1678], ["Ga", 0.6667, 0.6667, 0.1678], ["Ga", 0.8333, 1.0, 0.1678], ["Ga", 0.6667, 0.1667, 0.1678], ["Ga", 0.8333, 0.5, 0.1678], ["Ga", 0.0, 0.8333, 0.1678], ["Ga", 1.0, 0.3333, 0.1678], ["N", 0.0, 0.5, 0.1815], ["N", 0.1667, 0.8333, 0.1815], ["N", 0.0, 0.0, 0.1815], ["N", 0.1667, 0.3333, 0.1815], ["N", 0.3333, 0.6667, 0.1815], ["N", 0.3333, 0.1667, 0.1815], ["N", 0.5, 0.5, 0.1815], ["N", 0.6667, 0.8333, 0.1815], ["N", 0.5, 0.0, 0.1815], ["N", 0.6667, 0.3333, 0.1815], ["N", 0.8333, 0.6667, 0.1815], ["N", 0.8333, 0.1667, 0.1815], ["Ga", 0.0, 0.5, 0.2237], ["Ga", 0.1667, 0.8333, 0.2237], ["Ga", 0.0, 0.0, 0.2237], ["Ga", 0.1667, 0.3333, 0.2237], ["Ga", 0.3333, 0.6667, 0.2237], ["Ga", 0.3333, 0.1667, 0.2237], ["Ga", 0.5, 0.5, 0.2237], ["Ga", 0.6667, 0.8333, 0.2237], ["Ga", 0.5, 0.0, 0.2237], ["Ga", 0.6667, 0.3333, 0.2237], ["Ga", 0.8333, 0.6667, 0.2237], ["Ga", 0.8333, 0.1667, 0.2237], ["N", 0.1667, 0.6667, 0.2375], ["N", 0.3333, 1.0, 0.2375], ["N", 0.1667, 0.1667, 0.2375], ["N", 0.3333, 0.5, 0.2375], ["N", 0.5, 0.8333, 0.2375], ["N", 0.5, 0.3333, 0.2375], ["N", 0.6667, 0.6667, 0.2375], ["N", 0.8333, 1.0, 0.2375], ["N", 0.6667, 0.1667, 0.2375], ["N", 0.8333, 0.5, 0.2375], ["N", 0.0, 0.8333, 0.2375], ["N", 1.0, 0.3333, 0.2375], ["H", 0.3333, 1.0, 0.2594], ["H", 0.1667, 0.1667, 0.2594], ["H", 0.3333, 0.5, 0.2594], ["H", 0.5, 0.8333, 0.2594], ["H", 0.6667, 0.6667, 0.2594], ["H", 0.6667, 0.1667, 0.2594], ["H", 0.8333, 0.5, 0.2594], ["H", 0.0, 0.8333, 0.2594], ["H", 1.0, 0.3333, 0.2594], ["O", 0.2315, 0.1221, 0.7971], ["Ta", 0.8343, 0.8264, 0.6701], ["Ta", 0.6795, 0.2184, 0.9375], ["O", 0.6011, 0.6458, 0.7832], ["Ho", 0.8549, 0.3697, 0.6707], ["Ho", 0.3127, 0.9708, 0.7889], ["O", 0.8305, 0.6733, 0.961], ["Ho", 0.5301, 0.7912, 0.7703], ["O", 0.3126, 0.8003, 0.8721], ["O", 0.7107, 0.4132, 0.7745], ["O", 0.3131, 0.6661, 0.6417], ["Ta", 0.1548, 0.6688, 0.6605], ["O", 0.5881, 0.7264, 0.9053], ["O", 0.1594, 0.321, 0.96], ["O", 0.5106, 0.5279, 0.9605], ["O", 0.8577, 0.0103, 0.6909], ["O", 0.2685, 0.2046, 0.8602], ["O", 0.3235, 0.4876, 0.6922], ["O", 0.0546, 0.9352, 0.8565], ["O", 0.8741, 0.2022, 0.6436], ["Ta", 0.3868, 0.8908, 0.7213], ["O", 0.3089, 0.1604, 0.9593], ["O", 0.0195, 0.8833, 0.6904], ["O", 0.9705, 0.2836, 0.6963], ["O", 0.5139, 0.993, 0.7507], ["O", 0.3623, 0.202, 0.6433], ["O", 0.0189, 0.5076, 0.6385], ["O", 0.9123, 0.8978, 0.8048], ["O", 0.6171, 0.9322, 0.855], ["Ho", 0.3423, 0.0066, 0.9317], ["O", 0.3452, 0.7248, 0.7436], ["O", 0.1662, 0.1689, 0.6873], ["Ho", 0.7368, 0.0844, 0.7197], ["O", 0.1175, 0.6105, 0.9101], ["O", 0.6534, 0.3363, 0.9615], ["O", 0.1651, 0.3071, 0.6441], ["O", 0.5464, 0.9049, 0.7004], ["O", 0.6861, 0.7194, 0.6937], ["Ta", 0.6971, 0.8262, 0.872], ["O", 0.3457, 0.0261, 0.6948], ["Ta", 0.076, 0.0918, 0.8762], ["O", 0.9942, 0.6597, 0.8586], ["O", 0.2296, 0.595, 0.8362], ["O", 0.7506, 0.9478, 0.7572], ["O", 0.0827, 0.2184, 0.9091], ["O", 0.0122, 0.5237, 0.7536], ["O", 0.8676, 0.9761, 0.8849], ["O", 0.2525, 0.1794, 0.7383], ["O", 0.8249, 0.1892, 0.9575], ["O", 0.6623, 0.3267, 0.6444], ["Ta", 0.6342, 0.5089, 0.7973], ["O", 0.1214, 0.8196, 0.8089], ["O", 0.4301, 0.842, 0.805], ["Ta", 0.9624, 0.7792, 0.8297], ["O", 0.4913, 0.0376, 0.6435], ["O", 0.0411, 0.184, 0.7735], ["Ta", 0.1441, 0.1533, 0.9425], ["O", 0.6765, 0.8272, 0.6448], ["Ta", 0.3712, 0.2441, 0.8259], ["Ta", 0.5054, 0.1776, 0.6687], ["O", 0.1708, 0.8376, 0.9586], ["Ho", 0.4927, 0.707, 0.6745], ["O", 0.4687, 0.317, 0.6895], ["Ho", 0.1706, 0.5272, 0.7232], ["Ta", 0.4332, 0.7882, 0.8435], ["O", 0.0125, 0.946, 0.7431], ["O", 0.6694, 0.8371, 0.9634], ["Ta", 0.8724, 0.394, 0.7753], ["O", 0.0248, 0.5638, 0.6906], ["O", 0.8243, 0.348, 0.9139], ["Ta", 0.3408, 0.3521, 0.6704], ["O", 0.4384, 0.1241, 0.8228], ["O", 0.9673, 0.0056, 0.643], ["O", 0.0697, 0.4253, 0.8717], ["O", 0.259, 0.4402, 0.7532], ["O", 0.7803, 0.7466, 0.8521], ["O", 0.5146, 0.0356, 0.9603], ["O", 0.3706, 0.684, 0.9583], ["Ta", 0.2533, 0.2881, 0.7698], ["O", 0.9976, 0.0168, 0.9619], ["Ta", 0.9281, 0.9921, 0.7714], ["Ta", 0.1066, 0.378, 0.8329], ["O", 0.2856, 0.7297, 0.6925], ["Ta", 0.5315, 0.6891, 0.9446], ["Ta", 0.1678, 0.0119, 0.7141], ["O", 0.536, 0.1387, 0.9103], ["Ta", 0.1331, 0.6258, 0.8704], ["O", 0.9658, 0.3746, 0.8094], ["O", 0.1514, 0.8146, 0.6423], ["O", 0.4436, 0.3527, 0.7828], ["O", 0.8161, 0.2382, 0.7548], ["O", 0.8409, 0.6978, 0.6444], ["O", 0.659, 0.2047, 0.6932], ["Ho", 0.9857, 0.6607, 0.9396], ["O", 0.2477, 0.3629, 0.813], ["O", 0.8254, 0.6151, 0.8095], ["O", 0.0307, 0.1954, 0.8479], ["O", 0.2339, 0.9136, 0.7406], ["Ho", 0.0211, 0.375, 0.927], ["O", 0.5029, 0.6731, 0.8497], ["O", 0.1682, 0.0472, 0.9106], ["Ta", 0.9976, 0.1661, 0.6692], ["O", 0.4634, 0.4986, 0.6442], ["O", 0.0079, 0.5046, 0.962], ["O", 0.5454, 0.4226, 0.8322]]}, "structure_after_r2scan": {"lattice_angstrom": [[9.567, 5.524, 0.0], [-9.567, 5.524, 0.0], [0.0, 0.0, 46.443]], "sites_fractional": [["Ga", 0.001, 0.4978, 0.5993], ["Ga", 0.1657, 0.8332, 0.6029], ["Ga", 0.9982, 0.9987, 0.6037], ["Ga", 0.1677, 0.3307, 0.6042], ["Ga", 0.3315, 0.664, 0.602], ["Ga", 0.3353, 0.1663, 0.6043], ["Ga", 0.499, 0.4986, 0.6048], ["Ga", 0.6691, 0.8328, 0.6053], ["Ga", 0.4997, 0.0003, 0.6046], ["Ga", 0.6656, 0.3313, 0.6051], ["Ga", 0.8336, 0.6671, 0.605], ["Ga", 0.8369, 0.1671, 0.6045], ["N", 0.1675, 0.6682, 0.5884], ["N", 0.333, 0.9993, 0.5903], ["N", 0.1674, 0.1638, 0.5905], ["N", 0.3324, 0.4971, 0.5901], ["N", 0.5015, 0.8336, 0.5914], ["N", 0.502, 0.3342, 0.5905], ["N", 0.6655, 0.6644, 0.5908], ["N", 0.8317, 0.9995, 0.5902], ["N", 0.6694, 0.1665, 0.591], ["N", 0.8312, 0.4991, 0.5907], ["N", 0.9992, 0.8331, 0.5902], ["N", 0.0028, 0.3302, 0.5892], ["Ga", 0.1674, 0.6677, 0.5471], ["Ga", 0.3335, 0.0003, 0.5483], ["Ga", 0.1669, 0.1661, 0.5485], ["Ga", 0.3332, 0.499, 0.5482], ["Ga", 0.5011, 0.8342, 0.5487], ["Ga", 0.5005, 0.3339, 0.5486], ["Ga", 0.6663, 0.6663, 0.5488], ["Ga", 0.8327, 0.9999, 0.5484], ["Ga", 0.6674, 0.1669, 0.5487], ["Ga", 0.8316, 0.5, 0.5483], ["Ga", 0.9996, 0.8333, 0.5483], ["Ga", 0.0005, 0.3318, 0.5476], ["N", 0.0, 0.5, 0.5344], ["N", 0.1667, 0.8333, 0.5344], ["N", 0.0, 0.0, 0.5344], ["N", 0.1667, 0.3333, 0.5344], ["N", 0.3333, 0.6667, 0.5344], ["N", 0.3333, 0.1667, 0.5344], ["N", 0.5, 0.5, 0.5344], ["N", 0.6667, 0.8333, 0.5344], ["N", 0.5, 0.0, 0.5344], ["N", 0.6667, 0.3333, 0.5344], ["N", 0.8333, 0.6667, 0.5344], ["N", 0.8333, 0.1667, 0.5344], ["Ga", 0.0, 0.5, 0.4923], ["Ga", 0.1667, 0.8333, 0.4923], ["Ga", 0.0, 0.0, 0.4923], ["Ga", 0.1667, 0.3333, 0.4923], ["Ga", 0.3333, 0.6667, 0.4923], ["Ga", 0.3333, 0.1667, 0.4923], ["Ga", 0.5, 0.5, 0.4923], ["Ga", 0.6667, 0.8333, 0.4923], ["Ga", 0.5, 0.0, 0.4923], ["Ga", 0.6667, 0.3333, 0.4923], ["Ga", 0.8333, 0.6667, 0.4923], ["Ga", 0.8333, 0.1667, 0.4923], ["N", 0.1667, 0.6667, 0.4785], ["N", 0.3333, 1.0, 0.4785], ["N", 0.1667, 0.1667, 0.4785], ["N", 0.3333, 0.5, 0.4785], ["N", 0.5, 0.8333, 0.4785], ["N", 0.5, 0.3333, 0.4785], ["N", 0.6667, 0.6667, 0.4785], ["N", 0.8333, 1.0, 0.4785], ["N", 0.6667, 0.1667, 0.4785], ["N", 0.8333, 0.5, 0.4785], ["N", 0.0, 0.8333, 0.4785], ["N", 1.0, 0.3333, 0.4785], ["Ga", 0.1667, 0.6667, 0.4364], ["Ga", 0.3333, 1.0, 0.4364], ["Ga", 0.1667, 0.1667, 0.4364], ["Ga", 0.3333, 0.5, 0.4364], ["Ga", 0.5, 0.8333, 0.4364], ["Ga", 0.5, 0.3333, 0.4364], ["Ga", 0.6667, 0.6667, 0.4364], ["Ga", 0.8333, 1.0, 0.4364], ["Ga", 0.6667, 0.1667, 0.4364], ["Ga", 0.8333, 0.5, 0.4364], ["Ga", 0.0, 0.8333, 0.4364], ["Ga", 1.0, 0.3333, 0.4364], ["N", 0.0, 0.5, 0.4226], ["N", 0.1667, 0.8333, 0.4226], ["N", 0.0, 0.0, 0.4226], ["N", 0.1667, 0.3333, 0.4226], ["N", 0.3333, 0.6667, 0.4226], ["N", 0.3333, 0.1667, 0.4226], ["N", 0.5, 0.5, 0.4226], ["N", 0.6667, 0.8333, 0.4226], ["N", 0.5, 0.0, 0.4226], ["N", 0.6667, 0.3333, 0.4226], ["N", 0.8333, 0.6667, 0.4226], ["N", 0.8333, 0.1667, 0.4226], ["Ga", 0.0, 0.5, 0.3804], ["Ga", 0.1667, 0.8333, 0.3804], ["Ga", 0.0, 0.0, 0.3804], ["Ga", 0.1667, 0.3333, 0.3804], ["Ga", 0.3333, 0.6667, 0.3804], ["Ga", 0.3333, 0.1667, 0.3804], ["Ga", 0.5, 0.5, 0.3804], ["Ga", 0.6667, 0.8333, 0.3804], ["Ga", 0.5, 0.0, 0.3804], ["Ga", 0.6667, 0.3333, 0.3804], ["Ga", 0.8333, 0.6667, 0.3804], ["Ga", 0.8333, 0.1667, 0.3804], ["N", 0.1667, 0.6667, 0.3667], ["N", 0.3333, 1.0, 0.3667], ["N", 0.1667, 0.1667, 0.3667], ["N", 0.3333, 0.5, 0.3667], ["N", 0.5, 0.8333, 0.3667], ["N", 0.5, 0.3333, 0.3667], ["N", 0.6667, 0.6667, 0.3667], ["N", 0.8333, 1.0, 0.3667], ["N", 0.6667, 0.1667, 0.3667], ["N", 0.8333, 0.5, 0.3667], ["N", 0.0, 0.8333, 0.3667], ["N", 1.0, 0.3333, 0.3667], ["H", 0.3333, 1.0, 0.3447], ["H", 0.1667, 0.1667, 0.3447], ["H", 0.3333, 0.5, 0.3447], ["H", 0.5, 0.8333, 0.3447], ["H", 0.6667, 0.6667, 0.3447], ["H", 0.6667, 0.1667, 0.3447], ["H", 0.8333, 0.5, 0.3447], ["H", 0.0, 0.8333, 0.3447], ["H", 1.0, 0.3333, 0.3447], ["Ga", 0.9989, 0.4979, 0.0007], ["Ga", 0.1663, 0.8326, 0.9984], ["Ga", 0.9964, 0.9965, 0.0023], ["Ga", 0.1654, 0.333, 0.0002], ["Ga", 0.334, 0.6686, 0.999], ["Ga", 0.3325, 0.1658, 0.0003], ["Ga", 0.5011, 0.5001, 0.0011], ["Ga", 0.6683, 0.8351, 0.003], ["Ga", 0.5029, 0.0034, 0.9997], ["Ga", 0.6669, 0.3357, 0.0011], ["Ga", 0.8314, 0.6657, 0.999], ["Ga", 0.8315, 0.168, 0.9978], ["N", 0.1685, 0.6675, 0.0132], ["N", 0.3325, 0.9995, 0.0132], ["N", 0.1664, 0.1665, 0.014], ["N", 0.3321, 0.5003, 0.0132], ["N", 0.4991, 0.8348, 0.0139], ["N", 0.4973, 0.3324, 0.0138], ["N", 0.6668, 0.6664, 0.0148], ["N", 0.8333, 0.004, 0.014], ["N", 0.6686, 0.1688, 0.0142], ["N", 0.8335, 0.5003, 0.0144], ["N", 0.0008, 0.8324, 0.0139], ["N", 0.9988, 0.3304, 0.0136], ["Ga", 0.1673, 0.6672, 0.0554], ["Ga", 0.333, 0.9995, 0.0554], ["Ga", 0.1671, 0.1671, 0.056], ["Ga", 0.3329, 0.5003, 0.0556], ["Ga", 0.4991, 0.8336, 0.0558], ["Ga", 0.4997, 0.3331, 0.056], ["Ga", 0.6674, 0.6664, 0.0563], ["Ga", 0.8335, 0.0017, 0.0561], ["Ga", 0.6674, 0.1669, 0.0557], ["Ga", 0.8335, 0.5004, 0.0559], ["Ga", 0.0003, 0.8324, 0.0557], ["Ga", 0.9993, 0.3325, 0.0555], ["N", 0.0, 0.5, 0.0697], ["N", 0.1667, 0.8333, 0.0697], ["N", 0.0, 0.0, 0.0697], ["N", 0.1667, 0.3333, 0.0697], ["N", 0.3333, 0.6667, 0.0697], ["N", 0.3333, 0.1667, 0.0697], ["N", 0.5, 0.5, 0.0697], ["N", 0.6667, 0.8333, 0.0697], ["N", 0.5, 0.0, 0.0697], ["N", 0.6667, 0.3333, 0.0697], ["N", 0.8333, 0.6667, 0.0697], ["N", 0.8333, 0.1667, 0.0697], ["Ga", 0.0, 0.5, 0.1118], ["Ga", 0.1667, 0.8333, 0.1118], ["Ga", 0.0, 0.0, 0.1118], ["Ga", 0.1667, 0.3333, 0.1118], ["Ga", 0.3333, 0.6667, 0.1118], ["Ga", 0.3333, 0.1667, 0.1118], ["Ga", 0.5, 0.5, 0.1118], ["Ga", 0.6667, 0.8333, 0.1118], ["Ga", 0.5, 0.0, 0.1118], ["Ga", 0.6667, 0.3333, 0.1118], ["Ga", 0.8333, 0.6667, 0.1118], ["Ga", 0.8333, 0.1667, 0.1118], ["N", 0.1667, 0.6667, 0.1256], ["N", 0.3333, 1.0, 0.1256], ["N", 0.1667, 0.1667, 0.1256], ["N", 0.3333, 0.5, 0.1256], ["N", 0.5, 0.8333, 0.1256], ["N", 0.5, 0.3333, 0.1256], ["N", 0.6667, 0.6667, 0.1256], ["N", 0.8333, 1.0, 0.1256], ["N", 0.6667, 0.1667, 0.1256], ["N", 0.8333, 0.5, 0.1256], ["N", 0.0, 0.8333, 0.1256], ["N", 1.0, 0.3333, 0.1256], ["Ga", 0.1667, 0.6667, 0.1678], ["Ga", 0.3333, 1.0, 0.1678], ["Ga", 0.1667, 0.1667, 0.1678], ["Ga", 0.3333, 0.5, 0.1678], ["Ga", 0.5, 0.8333, 0.1678], ["Ga", 0.5, 0.3333, 0.1678], ["Ga", 0.6667, 0.6667, 0.1678], ["Ga", 0.8333, 1.0, 0.1678], ["Ga", 0.6667, 0.1667, 0.1678], ["Ga", 0.8333, 0.5, 0.1678], ["Ga", 0.0, 0.8333, 0.1678], ["Ga", 1.0, 0.3333, 0.1678], ["N", 0.0, 0.5, 0.1815], ["N", 0.1667, 0.8333, 0.1815], ["N", 0.0, 0.0, 0.1815], ["N", 0.1667, 0.3333, 0.1815], ["N", 0.3333, 0.6667, 0.1815], ["N", 0.3333, 0.1667, 0.1815], ["N", 0.5, 0.5, 0.1815], ["N", 0.6667, 0.8333, 0.1815], ["N", 0.5, 0.0, 0.1815], ["N", 0.6667, 0.3333, 0.1815], ["N", 0.8333, 0.6667, 0.1815], ["N", 0.8333, 0.1667, 0.1815], ["Ga", 0.0, 0.5, 0.2237], ["Ga", 0.1667, 0.8333, 0.2237], ["Ga", 0.0, 0.0, 0.2237], ["Ga", 0.1667, 0.3333, 0.2237], ["Ga", 0.3333, 0.6667, 0.2237], ["Ga", 0.3333, 0.1667, 0.2237], ["Ga", 0.5, 0.5, 0.2237], ["Ga", 0.6667, 0.8333, 0.2237], ["Ga", 0.5, 0.0, 0.2237], ["Ga", 0.6667, 0.3333, 0.2237], ["Ga", 0.8333, 0.6667, 0.2237], ["Ga", 0.8333, 0.1667, 0.2237], ["N", 0.1667, 0.6667, 0.2375], ["N", 0.3333, 1.0, 0.2375], ["N", 0.1667, 0.1667, 0.2375], ["N", 0.3333, 0.5, 0.2375], ["N", 0.5, 0.8333, 0.2375], ["N", 0.5, 0.3333, 0.2375], ["N", 0.6667, 0.6667, 0.2375], ["N", 0.8333, 1.0, 0.2375], ["N", 0.6667, 0.1667, 0.2375], ["N", 0.8333, 0.5, 0.2375], ["N", 0.0, 0.8333, 0.2375], ["N", 1.0, 0.3333, 0.2375], ["H", 0.3333, 1.0, 0.2594], ["H", 0.1667, 0.1667, 0.2594], ["H", 0.3333, 0.5, 0.2594], ["H", 0.5, 0.8333, 0.2594], ["H", 0.6667, 0.6667, 0.2594], ["H", 0.6667, 0.1667, 0.2594], ["H", 0.8333, 0.5, 0.2594], ["H", 0.0, 0.8333, 0.2594], ["H", 1.0, 0.3333, 0.2594], ["O", 0.2229, 0.0866, 0.7962], ["Ta", 0.833, 0.8187, 0.6698], ["Ta", 0.6758, 0.2135, 0.9378], ["O", 0.5952, 0.6145, 0.7832], ["Ho", 0.8576, 0.358, 0.6716], ["Ho", 0.2942, 0.9305, 0.7895], ["O", 0.8393, 0.6631, 0.9608], ["Ho", 0.5268, 0.7612, 0.7692], ["O", 0.3086, 0.7699, 0.8707], ["O", 0.7046, 0.3846, 0.7732], ["O", 0.3108, 0.6534, 0.6416], ["Ta", 0.1519, 0.6564, 0.6602], ["O", 0.5837, 0.7075, 0.9052], ["O", 0.1545, 0.3091, 0.9598], ["O", 0.5088, 0.5195, 0.9611], ["O", 0.8607, 0.0047, 0.691], ["O", 0.2584, 0.1745, 0.8594], ["O", 0.3292, 0.4729, 0.6927], ["O", 0.0438, 0.9058, 0.8567], ["O", 0.8771, 0.1955, 0.6441], ["Ta", 0.384, 0.8647, 0.7209], ["O", 0.3048, 0.1506, 0.9594], ["O", 0.0177, 0.8721, 0.6897], ["O", 0.9919, 0.2879, 0.6956], ["O", 0.5202, 0.9627, 0.7493], ["O", 0.3657, 0.1908, 0.6434], ["O", 0.0149, 0.497, 0.6386], ["O", 0.9055, 0.8596, 0.804], ["O", 0.6088, 0.9016, 0.8537], ["Ho", 0.3408, 0.0016, 0.9326], ["O", 0.3442, 0.6983, 0.7428], ["O", 0.1694, 0.1557, 0.6867], ["Ho", 0.7249, 0.0533, 0.7199], ["O", 0.1204, 0.5857, 0.9103], ["O", 0.6488, 0.3298, 0.9618], ["O", 0.1696, 0.299, 0.644], ["O", 0.541, 0.8868, 0.6978], ["O", 0.6856, 0.7115, 0.6936], ["Ta", 0.689, 0.7978, 0.8715], ["O", 0.3474, 0.0108, 0.6948], ["Ta", 0.0666, 0.0636, 0.8761], ["O", 0.9879, 0.6343, 0.8611], ["O", 0.2231, 0.5612, 0.8364], ["O", 0.7457, 0.914, 0.7558], ["O", 0.071, 0.1966, 0.9088], ["O", 0.0091, 0.4949, 0.7528], ["O", 0.8594, 0.9472, 0.885], ["O", 0.2455, 0.1553, 0.7381], ["O", 0.8212, 0.1832, 0.9577], ["O", 0.6654, 0.316, 0.6452], ["Ta", 0.6258, 0.4745, 0.7967], ["O", 0.1115, 0.7803, 0.8104], ["O", 0.4218, 0.8074, 0.8034], ["Ta", 0.9509, 0.7444, 0.8307], ["O", 0.4929, 0.0253, 0.6435], ["O", 0.031, 0.1471, 0.7738], ["Ta", 0.138, 0.1408, 0.9421], ["O", 0.6749, 0.8192, 0.6448], ["Ta", 0.3618, 0.207, 0.8252], ["Ta", 0.5091, 0.1639, 0.6691], ["O", 0.1705, 0.8264, 0.9583], ["Ho", 0.4902, 0.6898, 0.6738], ["O", 0.4713, 0.3025, 0.69], ["Ho", 0.1653, 0.5022, 0.7216], ["Ta", 0.4257, 0.7551, 0.842], ["O", 0.0147, 0.9164, 0.743], ["O", 0.6662, 0.8259, 0.9632], ["Ta", 0.8676, 0.3663, 0.7742], ["O", 0.0225, 0.5533, 0.6906], ["O", 0.8224, 0.3445, 0.9148], ["Ta", 0.345, 0.3385, 0.6703], ["O", 0.421, 0.0798, 0.8234], ["O", 0.9683, 0.9975, 0.6429], ["O", 0.057, 0.3959, 0.8715], ["O", 0.2425, 0.4085, 0.753], ["O", 0.7741, 0.7152, 0.8531], ["O", 0.5122, 0.0308, 0.9609], ["O", 0.3694, 0.6769, 0.9588], ["Ta", 0.2411, 0.2605, 0.7702], ["O", 0.9941, 0.006, 0.9622], ["Ta", 0.9219, 0.9554, 0.7705], ["Ta", 0.0944, 0.3471, 0.8327], ["O", 0.2819, 0.7064, 0.6925], ["Ta", 0.5273, 0.678, 0.9446], ["Ta", 0.1705, 0.9948, 0.7134], ["O", 0.5319, 0.133, 0.9107], ["Ta", 0.1278, 0.597, 0.8706], ["O", 0.9561, 0.3448, 0.8088], ["O", 0.1533, 0.806, 0.6427], ["O", 0.4316, 0.3197, 0.7828], ["O", 0.8124, 0.2099, 0.7539], ["O", 0.839, 0.6897, 0.6442], ["O", 0.6623, 0.1877, 0.6932], ["Ho", 0.991, 0.6505, 0.9382], ["O", 0.2336, 0.3281, 0.8127], ["O", 0.8143, 0.577, 0.8111], ["O", 0.0196, 0.1653, 0.8481], ["O", 0.2378, 0.8938, 0.7402], ["Ho", 0.0131, 0.3575, 0.9272], ["O", 0.4975, 0.6422, 0.8492], ["O", 0.1628, 0.0296, 0.911], ["Ta", 0.0033, 0.1597, 0.6691], ["O", 0.4672, 0.4896, 0.6445], ["O", 0.0079, 0.4964, 0.9617], ["O", 0.5378, 0.3831, 0.8314]]}, "definitions": "The barrier for holes is the channel's valence edge less the insulator's, and that for electrons is the insulator's conduction edge less the channel's. By our own rule, the glass's valence edge passes over one filled level for every 20 anions, which in oxides usually puts it 0.2 to 0.7 eV under the highest, and with nitrogen can put it further. Its conduction edge passes over up to as many empty levels that are spread over fewer than ten atoms.", "run_times": ["r²SCAN and HSE06 on the channel's crystal in our DFT code (4 atoms): 11 s on 16 vCPUs (Intel Xeon).", "melt, quench and vibrations of the glass with PET-MAD, 6 runs (96 atoms): 1,197 to 1,975 s each on 4 vCPUs (AMD EPYC).", "r²SCAN relaxation of the glass in our DFT code, 6 runs (96 atoms): 202 to 640 s each on 16 vCPUs (AMD EPYC, Intel Xeon).", "levels of the glass in our DFT code, once with HSE06 and twice with dielectric-dependent PBE0, 6 runs (96 atoms): 179 to 404 s each on 16 vCPUs (AMD EPYC, Intel Xeon).", "melt and quench of the insulator on the channel with PET-MAD, 10 runs (273 atoms): 1,028 to 1,624 s each on 16 vCPUs (AMD EPYC).", "r²SCAN relaxation of the stack in our DFT code, 10 runs (363 atoms): 304 to 874 s each on 16 vCPUs (AMD EPYC, Intel Xeon)."]}